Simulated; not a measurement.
{"formula": "Mg4AgIn3", "space_group": "P4/mmm", "property": "electric field gradients and quadrupole couplings", "method": {"name": "r²SCAN", "program": "dft", "known_error": "In our tests on 74 crystals, 83 quadrupole couplings of various elements lay typically 10% from the measured ones, and within 25% four times in five, though small ones can be far off."}, "notes": ["The gradients are for atoms at rest. Vzz is the tensor's principal value of largest size. A coupling is the size of eQVzz/h, for the isotope's tabulated quadrupole moment Q (Stone, IAEA, INDC(NDS)-0833, 2021). A site's number counts its element's sites in the structure's order.", "Spin–orbit coupling is left out, which can move the gradients at and beside In. In our tests it moved some heavy elements' by next to nothing, and Bi's in Bi₂Se₃ by over half."], "caution": "Some of these results are doubtful; see the notes after them.", "values": {"sites": {"Mg1": {"Vzz_1e21_V_per_m2": 0.23, "asymmetry": 0.0, "isotope": "25Mg", "quadrupole_coupling_size_MHz": 1.13, "highest_NQR_line_MHz": 0.339}, "Mg2": {"Vzz_1e21_V_per_m2": 0.21, "asymmetry": 0.0, "isotope": "25Mg", "quadrupole_coupling_size_MHz": 1.02, "highest_NQR_line_MHz": 0.305}, "Ag": {"Vzz_1e21_V_per_m2": 3.33, "asymmetry": 0.0}, "In1": {"Vzz_1e21_V_per_m2": -3.52, "asymmetry": 0.0, "Vzz_axis": "along c", "isotope": "115In", "quadrupole_coupling_size_MHz": 65.8, "highest_NQR_line_MHz": 11.0}, "In2": {"Vzz_1e21_V_per_m2": -2.82, "asymmetry": 0.0, "Vzz_axis": "along c", "isotope": "115In", "quadrupole_coupling_size_MHz": 52.6, "highest_NQR_line_MHz": 8.77}}}, "structure": {"cell": {"a": 3.248, "c": 16.376}, "sites": [["Mg", "2g", 0, 0, 0.1034], ["Mg", "2g", 0, 0, 0.3683], ["Ag", "1c", 0.5, 0.5, 0], ["In", "1d", 0.5, 0.5, 0.5], ["In", "2h", 0.5, 0.5, 0.2362]], "relaxed_in": "r²SCAN", "starting_structure": "a calculated one from the Alexandria database"}, "ground_state": {"method": "r²SCAN", "program": "dft", "energy_above_hull_meV_per_atom": 12, "magnetic_order": "none"}, "notes_on_the_results": {"notes": ["At In1, a coarser mesh of k-points changes the gradient by 7%.", "At In2, a coarser mesh of k-points changes the gradient by 8%.", "By Löwdin's projections, In1's p orbital along the axis of Vzz holds 1.11 electrons, and the two across it 0.84 each on average; In2's p orbital along the axis of Vzz holds 1.15 electrons, and the two across it 0.84 each on average. These counts move charge from anions to cations, so they compare only between sites with like neighbours, and to about 0.03 electron. In our tests such counts followed large changes of a gradient, but not always those of about 10%.", "At Mg1, Mg2 and Ag, a coarser mesh of k-points may change the gradient by up to a quarter, or by 0.04 × 10²¹ V/m² where it is small."]}, "run_times": {"this_property": ["r²SCAN single point with electric field gradients (8 atoms, 2,352 k-points): 10 s on 16 vCPUs (AMD EPYC).", "r²SCAN single point with electric field gradients (8 atoms, 1,176 k-points): 18 s on 4 vCPUs (AMD EPYC).", "r²SCAN single point (8 atoms, 484 k-points): 14 s on 4 vCPUs (AMD EPYC).", "Together these used 4.8 vCPU-minutes."]}}